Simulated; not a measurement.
{"formula": "Sr2NiPt2", "space_group": "Immm", "property": "relaxed structure and formation energy", "method": {"name": "r²SCAN", "program": "our DFT code", "known_error": "On alloys and other crystals with few anions or none in our tests, it missed measured formation enthalpies by 0.05 eV per atom and volumes by 1.5% on average. Its competing phases and elements may have used any of our builds. Put on one zero, their energies agreed within 0.13 meV per atom in nine of ten, but about one magnetic run in fifty ended in another state."}, "notes": ["A learned potential took the relaxation's first steps, and DFT finished it. No distortion of lower symmetry was looked for, except any that an order of spins or orbitals brings, so the crystal may be unstable against one.", "The values with spin–orbit coupling rest on a further run, with no atom moved. All the others leave it out. In our tests on six compounds, our DFT code and VASP differed by 0.01 eV per atom on average in the coupling's effect on the formation energy.", "The hull is built from a list of measured and predicted phases of these elements, in the same method. Most of those were relaxed by a learned potential and then loosely by DFT, which in a few left the potential's cell as it was.", "In our tests the cohesive energies of 22 transition metals missed by 0.4 eV per atom on average, and a compound carries its elements' errors in proportion.", "The states at the Fermi level are averaged over about 0.1 eV.", "The formation energy is relative to fcc Sr (ferromagnetic in r²SCAN, unlike the real metal; the moments lower that metal by about 8 meV per Sr atom), ferromagnetic fcc Ni and fcc Pt.", "Our list of phases has no other structure of this formula, so none was compared."], "structure": {"cell": {"a": 4.349, "b": 5.505, "c": 9.273}, "sites": [["Sr", "4i", 0, 0, 0.3059], ["Ni", "2b", 0, 0.5, 0.5], ["Pt", "4g", 0, 0.2458, 0]], "relaxed_in": "r²SCAN", "before_relaxation": {"source": "a calculated one from the Alexandria database", "space_group": "Immm", "cell": {"a": 4.382, "b": 5.577, "c": 9.324}, "sites": [["Sr", "4i", 0, 0, 0.3057], ["Ni", "2b", 0, 0.5, 0.5], ["Pt", "4g", 0, 0.247, 0]]}}, "values": {"formation_energy_eV_per_atom": -0.663, "energy_above_hull_meV_per_atom": 59, "cohesive_energy_eV_per_atom": 4.58, "band_gap_eV": 0.0, "states_at_fermi_level_per_eV_per_atom": 0.45, "unenhanced_sommerfeld_coefficient_mJ_per_K2_per_mol_of_atoms": 1.06, "density_g_per_cm3": 9.34, "volume_Å3_per_atom": 22.2, "magnetic_order": "none", "formation_energy_with_spin_orbit_eV_per_atom": -0.637, "band_gap_with_spin_orbit_eV": 0.0, "states_at_fermi_level_with_spin_orbit_per_eV_per_atom": 0.42, "dimensions_of_bonding": 3, "is_polar": false, "nearest_neighbours_Å": {"Ni–Pt": 2.56, "Sr–Pt": 3.14}, "neighbours": {"Sr": "6 Pt (2 at 3.14 and 4 at 3.15 Å), 4 Ni (2 at 3.29 and 2 at 3.57 Å) and 5 Sr (1 at 3.60 and 4 at 3.66 Å)", "Ni": "4 Pt at 2.56 Å and 8 Sr (4 at 3.29 and 4 at 3.57 Å) [icosahedron]", "Pt": "2 Ni at 2.56 Å, 2 Pt at 2.71 and 2.80 Å and 6 Sr (2 at 3.14 and 4 at 3.15 Å)"}, "lowest_mixture_of_other_formulas": [{"formula": "SrPt", "space_group": "P6_3/mmc", "share_of_atoms": 0.8, "formation_energy_eV_per_atom": -0.902, "structure_is_by_analogy": true}, {"formula": "Ni", "share_of_atoms": 0.2}], "energy_above_that_mixture_meV_per_atom": 59}, "notes_on_the_results": {"notes": ["No lower state came from starting with parallel or opposed spins."]}, "run_times": {"relaxation_and_ground_state": ["The learned potential PET-OMat, first guess at the structure, which DFT may not use (5 atoms): 10 s on 4 vCPUs (AMD EPYC).", "Our DFT code, r²SCAN single point, 9 runs: from 7 s (5 atoms, 384 k-points, light settings) to 26 s (10 atoms, 150 k-points, spin-polarised, light settings) on 4 vCPUs (AMD EPYC), summing to 2.0 min.", "Our DFT code, r²SCAN single point, 3 runs (10 atoms, 192 k-points, spin-polarised, light settings): 11 to 14 s each on 16 vCPUs (AMD EPYC), summing to 37 s.", "Our DFT code, r²SCAN relaxation (5 atoms, 320 k-points, 4 steps): 16 s on 4 vCPUs (AMD EPYC).", "Our DFT code, r²SCAN relaxation (5 atoms, 784 k-points, 4 steps): 10 s on 16 vCPUs (AMD EPYC).", "Our DFT code, r²SCAN single point with band energies (5 atoms, 432 k-points, bands at 306 k-points): 26 s on 4 vCPUs (AMD EPYC).", "Our DFT code, r²SCAN single point with density of states (5 atoms, 245 k-points, 1,960-point k-mesh for the density of states): 16 s on 4 vCPUs (AMD EPYC).", "Our DFT code, r²SCAN+SOC single point with density of states (5 atoms, 245 k-points, 1,960-point k-mesh for the density of states): 24 s on 16 vCPUs (AMD EPYC).", "Together these used 31 vCPU-minutes."]}}